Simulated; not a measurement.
{"formula": "In2ThBr6", "space_group": "C2/c", "property": "Seebeck coefficient against doping and temperature", "of": {"carriers": "electrons"}, "method": {"name": "Boltzmann equation at a constant relaxation time, on HSE06's bands with spin–orbit coupling, as our own script fitted them to its levels and r²SCAN's", "program": "The DFT code and BoltzTraP2 26.3.1", "known_error": "In our only tests with gaps over 1 eV in r²SCAN, on three oxides and TiCoSb, whose gaps reach 2.2 eV, it fell short of all 14 measured coefficients, typically by a third."}, "notes": ["BoltzTraP2 interpolated the bands from 110 k-points that symmetry leaves distinct, and misses further points near the edges by about 1 meV.", "Each mass is that of one parabolic band with as many electrons and the same conductivity or Seebeck coefficient.", "The values without an axis are for grains of all orientations side by side. In so low a symmetry the axes are the conductivity's principal ones, which are found anew at each doping and temperature.", "While one sign of carrier conducts, the coefficient depends on how the relaxation time changes with energy, and not on its length. The second set of values has scattering in proportion to the density of states, which in doped crystals missed measurements by more, nearly always falling short, and sometimes had the wrong sign.", "The highest power factor is sought among the dopings of 10¹⁷ to 10²¹ per cm³ that give the coefficient the carriers' own sign, and leave the Fermi level within 0.5 eV of the gap.", "Doping only moves the Fermi level in the static crystal's bands, which is crude at 10²¹ per cm³. Phonon drag and polarons are left out, and whether the crystal can be so doped or so heated isn't calculated.", "The remaining notes are on the crystal's structure and ground state.", "The gap of a halide in r²SCAN+rVV10 is typically 25 to 35% too narrow, by our tests."], "caution": "The crystal's structure or ground state is in some doubt; see the notes after the results.", "values": {"net_doping_per_cm3": [1e+18, 1e+19, 1e+20, 1e+21], "seebeck_coefficient_microvolt_per_K": {"300 K": [-556, -361, -181, -37], "600 K": [-645, -447, -252, -73], "900 K": [-687, -488, -291, -100]}, "seebeck_coefficient_with_scattering_by_density_of_states_microvolt_per_K": {"300 K": [-460, -268, -115, -4], "600 K": [-577, -380, -192, -31], "900 K": [-633, -435, -240, -58]}, "seebeck_coefficient_by_axis_microvolt_per_K": {"best conducting": {"300 K": [-557, -362, -184, -57], "600 K": [-659, -462, -268, -93], "900 K": [-703, -504, -307, -115]}, "second": {"300 K": [-567, -370, -177, -25], "600 K": [-626, -427, -229, -62], "900 K": [-661, -462, -264, -94]}, "third": {"300 K": [-542, -348, -180, -4], "600 K": [-642, -444, -250, -36], "900 K": [-682, -484, -286, -69]}}, "conductivity_over_relaxation_time_1e18_per_ohm_m_s": {"300 K": [0.023, 0.23, 2.2, 15], "600 K": [0.018, 0.18, 1.8, 12], "900 K": [0.014, 0.14, 1.3, 9.8]}, "conductivity_over_relaxation_time_by_axis_1e18_per_ohm_m_s": {"best conducting": {"300 K": [0.03, 0.3, 2.8, 23], "600 K": [0.025, 0.25, 2.5, 20], "900 K": [0.021, 0.2, 2.0, 16]}, "second": {"300 K": [0.021, 0.21, 2.1, 11], "600 K": [0.016, 0.16, 1.5, 8.9], "900 K": [0.011, 0.11, 1.0, 6.9]}, "third": {"300 K": [0.018, 0.18, 1.6, 10], "600 K": [0.014, 0.14, 1.3, 8.1], "900 K": [0.01, 0.1, 0.98, 6.2]}}, "fermi_level_above_the_conduction_band_bottom_eV": {"300 K": [-0.09, -0.03, 0.04, 0.18], "600 K": [-0.26, -0.14, -0.01, 0.17], "900 K": [-0.45, -0.27, -0.09, 0.13]}, "conductivity_mass_in_electron_masses": {"300 K": [1.2, 1.2, 1.3, 1.9], "600 K": [1.5, 1.5, 1.6, 2.3], "900 K": [2.0, 2.0, 2.1, 2.9]}, "seebeck_mass_in_electron_masses": {"300 K": [1.6, 1.6, 1.8, 1.2], "600 K": [1.6, 1.6, 1.6, 1.3], "900 K": [1.5, 1.5, 1.5, 1.2]}, "highest_power_factor_over_relaxation_time_1e10_W_per_m_K2_s": {"300 K": 7.4, "600 K": 13, "900 K": 15}, "doping_at_that_power_factor_per_cm3": {"300 K": 2e+20, "600 K": 3e+20, "900 K": 3e+20}, "seebeck_coefficient_at_that_power_factor_microvolt_per_K": {"300 K": -144, "600 K": -178, "900 K": -188}, "gap_of_these_bands_eV": 3.49}, "structure": {"cell": {"a": 8.81, "b": 14.362, "c": 9.014, "beta": 92.97}, "sites": [["In", "8f", 0.0038, 0.1522, 0.0067], ["Th", "4e", 0, 0.441, 0.25], ["Br", "8f", 0.037, 0.3832, 0.9437], ["Br", "8f", 0.1931, 0.0077, 0.2753], ["Br", "8f", 0.2023, 0.2745, 0.2858]], "relaxed_in": "r²SCAN+rVV10", "starting_structure": "a calculated one from the Materials Project"}, "ground_state": {"method": "r²SCAN+rVV10", "program": "dft", "energy_above_hull_meV_per_atom": 0, "magnetic_order": "none"}, "notes_on_the_results": {"notes": ["The bands are r²SCAN's, corrected by a fit to HSE06's own levels at 59 k-points. Near the edges the fit misses a point that is left out of it by about 30 meV, on average.", "The bands have a gap of 3.49 eV, against a gap of 2.90 eV in r²SCAN with spin–orbit coupling. HSE06 places f bands only roughly, so these results would be unreliable if the narrow f bands of Th lay near a band edge, which this calculation doesn't tell.", "Within 0.3 eV of their bottom, the conduction bands have minima at the zone-boundary point k = (0, 1, 0) (one valley), at a point near k = (0.65, 0.02, 0.08) (2 valleys, 0.03 eV higher), at Γ (one valley, 0.08 eV higher), at Γ (one valley, 0.21 eV higher) and further off at other points. Here k is in the reciprocal axes of the conventional cell. Near the valence band's top the fit misses one of HSE06's own levels by 36 meV. Near the conduction band's bottom the fit misses one of HSE06's own levels by 116 meV, so a valley there may be only the fit's, and the electrons' masses and coefficients may be well off. Valleys with a barrier of under 15 meV between them count as one.", "The remaining notes are on the crystal's structure and ground state.", "Learned potentials relaxed some other structures of this formula and put them higher, and DFT didn't calculate them, so one may still be lower."]}, "run_times": {"this_property": ["r²SCAN single point (18 atoms, 16 k-points): 14 s on 4 vCPUs (AMD EPYC).", "r²SCAN single point (18 atoms, 72 k-points): 13 s on 16 vCPUs (AMD EPYC).", "r²SCAN single point with band energies, 2 runs (18 atoms, 16 k-points): 9 s (bands at 33 k-points) and 15 s (bands at 60 k-points) on 16 vCPUs (AMD EPYC).", "r²SCAN+SOC single point with band energies, 5 runs (18 atoms, 16 k-points): from 19 s (bands at 5 k-points) to 80 s (bands at 58 k-points) on 16 vCPUs, summing to 4.1 min.", "Gaussian-process model of a hybrid's correction to the bands, 5 runs: 1 to 3 s each on 4 vCPUs (AMD EPYC), summing to 11 s.", "HSE06+SOC single point with band energies, 5 runs (18 atoms, 8 k-points, light settings): from 97 s (bands at 9 k-points) to 2.4 min (bands at 12 k-points) on 32 vCPUs (AMD EPYC), summing to 9.8 min.", "BoltzTraP2, band interpolation and Boltzmann transport (18 atoms, 24 bands, 110 irreducible k-points): 5 s on 4 vCPUs (AMD EPYC).", "BoltzTraP2, band interpolation and search for valleys (18 atoms, 24 bands, 110 irreducible k-points): 2 s on 4 vCPUs (AMD EPYC).", "Together these used 6.5 vCPU-hours."]}}